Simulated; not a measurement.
{"formula": "La8GeTe4S3", "space_group": "R-3m", "property": "orbital make-up of the electronic states", "method": {"name": "r²SCAN+rVV10, with Löwdin's projections of the states", "program": "our DFT code", "known_error": "In our tests on 61 crystals, our DFT code and VASP agreed within 0.05 eV on a centre and 1 point on a share nine times in ten, but another choice of orbitals often changes a share by 10 to 60% of itself, and typically moves a centre by 0.1 eV, or by 0.3 for an early metal's d and 0.7 for a metal's p."}, "notes": ["Our DFT code projects the states on free atoms' orbitals, made orthogonal by Löwdin's method, and our own script averages over energy, so counts and shares are approximate.", "A shell's centre is the mean energy of the middle 80% of its filled states, over all its element's atoms, and its marks are the means around their 10% and 90% points. Its count includes its share of the bonds, so a formally empty shell has one too.", "Energies are from the Fermi level, and states are counted down to −12 eV, or −17 for La 5d, Ge 4s, Ge 4p, Te 5s, Te 5p and S 3p. A shell may have gaps between its marks, so its centre is a mean and needn't be a level. Weight in a distant band can pull a mark far out, and the centre too.", "Densities of states are of both spins, and are converged to about 5%, except beside narrow peaks and in dips. Those at the Fermi level are averaged over about 0.1 eV, so beside a steep edge they take in its tail.", "The rest of the states lies in shells that aren't named, such as most elements' outer s, or in no orbital, as between the atoms. Most metals' empty p shells aren't projected on, so their neighbours' counts and shares take in part of that weight.", "The d shell of La is wide enough to take in part of the neighbours' states, so its weight in the filled states and at the Fermi level can be too high.", "The f shell of La is empty in the free atom, so its count is mixed in from other states, and its weight in the filled states and at the Fermi level depends much on the projection.", "These states are calculated without spin–orbit coupling, which would split Te 5p."], "structure": {"cell": {"a": 8.674, "c": 22.16}, "sites": [["La", "6c", 0, 0, 0.2624], ["La", "18h", 0.1655, 0.8345, 0.5943], ["Ge", "3a", 0, 0, 0], ["Te", "3b", 0, 0, 0.5], ["Te", "9d", 0.5, 0, 0.5], ["S", "9e", 0.5, 0, 0]], "relaxed_in": "r²SCAN+rVV10", "starting_structure": "a calculated one from the Alexandria database"}, "values": {"filled_shells": {"La 5d": {"electrons_per_atom": 2.1, "centre_eV": null, "lower_mark_eV": null, "upper_mark_eV": -0.3}, "La 4f": {"electrons_per_atom": 0.2, "centre_eV": -2.21, "lower_mark_eV": -4.8, "upper_mark_eV": -0.2}, "Ge 4s": {"electrons_per_atom": 1.3, "centre_eV": -7.86, "lower_mark_eV": -7.9, "upper_mark_eV": -7.2}, "Ge 4p": {"electrons_per_atom": 2.9, "centre_eV": -1.63, "lower_mark_eV": -2.3, "upper_mark_eV": -1.2}, "Te 5s": {"electrons_per_atom": 1.6, "centre_eV": -11.91, "lower_mark_eV": -12.1, "upper_mark_eV": -11.8}, "Te 5p": {"electrons_per_atom": 4.4, "centre_eV": -3.6, "lower_mark_eV": -4.6, "upper_mark_eV": -2.8}, "S 3p": {"electrons_per_atom": 4.5, "centre_eV": -4.66, "lower_mark_eV": -5.1, "upper_mark_eV": -3.7}}, "states_at_the_fermi_level_per_eV_per_atom": 0.47, "mean_states_per_eV_per_atom_in_ranges_from_the_fermi_level": {"−1.5 to 0 eV": 0.3, "−0.3 to 0 eV": 0.41, "0 to 0.3 eV": 0.43, "0 to 1.5 eV": 1.03}, "shares_at_the_fermi_level_percent": {"La 5d": 73, "La 4f": 14, "Te 5p": 4, "Ge 4p": 2, "S 3p": 2, "the rest": 5}, "states_at_the_fermi_level_per_eV_per_atom_of_its_element": {"La 5d": 0.69, "La 4f": 0.13, "Ge 4s": 0.004, "Ge 4p": 0.14, "Te 5s": 0.003, "Te 5p": 0.078, "S 3p": 0.039}}, "ground_state": {"method": "r²SCAN+rVV10", "program": "our DFT code", "energy_above_hull_meV_per_atom": 15, "magnetic_order": "none"}, "notes_on_the_results": {"notes": ["Part of La 5d lies far down, among the s bands, which pull its lower mark down to −8.3 eV, and can pull its centre too, which comes out at −2.93 eV, so neither is given as a value.", "Within 1.5 eV of the Fermi level the density of states, per eV and atom and averaged over about 0.1 eV, is highest (3.96) at the upper end of that range. Within 1.5 eV of the Fermi level it is lowest (0.073) at −1.20 eV."]}, "run_times": {"this_property": ["Our DFT code, r²SCAN+rVV10 single point with density of states (16 atoms, 5×5×5 k-mesh, 9×9×9 k-mesh for the density of states): 85 s on 16 vCPUs (Intel Xeon)."]}}